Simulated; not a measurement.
{"formula": "SrPd2Si2", "space_group": "I4/mmm", "property": "orbital make-up of the electronic states", "method": {"name": "r²SCAN, with Löwdin's projections of the states", "program": "our DFT code", "known_error": "In our tests on 61 crystals, our DFT code and VASP agreed within 0.05 eV on a centre and 1 point on a share nine times in ten, but another choice of orbitals often changes a share by 10 to 60% of itself, and typically moves a centre by 0.1 eV, or by 0.3 for an early metal's d and 0.7 for a metal's p."}, "notes": ["Our DFT code projects the states on free atoms' orbitals, made orthogonal by Löwdin's method, and our own script averages over energy, so counts and shares are approximate.", "A shell's centre is the mean energy of the middle 80% of its filled states, over all its element's atoms, and its marks are the means around their 10% and 90% points. Its count includes its share of the bonds, so a formally empty shell has one too.", "Energies are from the Fermi level, and states are counted down to −12 eV, or −17 for Si 3p. A shell may have gaps between its marks, so its centre is a mean and needn't be a level. Weight in a distant band can pull a mark far out, and the centre too.", "Densities of states are of both spins, and are converged to about 5%, except beside narrow peaks and in dips. Those at the Fermi level are averaged over about 0.1 eV, so beside a steep edge they take in its tail.", "The rest of the states lies in shells that aren't named, such as most elements' outer s, or in no orbital, as between the atoms. Most metals' empty p shells aren't projected on, so their neighbours' counts and shares take in part of that weight.", "The empty d shell of Sr is projected on for the shares, and not for the counts.", "The d shell of Sr is wide enough to take in part of the neighbours' states, so its weight at the Fermi level can be too high."], "values": {"filled_shells": {"Pd 4d": {"electrons_per_atom": 9.3, "centre_eV": -3.75, "lower_mark_eV": -5.3, "upper_mark_eV": -2.1}, "Si 3p": {"electrons_per_atom": 3.1, "centre_eV": -3.19, "lower_mark_eV": -5.9, "upper_mark_eV": -0.4}}, "states_at_the_fermi_level_per_eV_per_atom": 0.54, "mean_states_per_eV_per_atom_in_ranges_from_the_fermi_level": {"−1.5 to 0 eV": 0.54, "−0.3 to 0 eV": 0.54, "0 to 0.3 eV": 0.52, "0 to 1.5 eV": 0.37}, "shares_at_the_fermi_level_percent": {"Si 3p": 42, "Pd 4d": 28, "Sr 4d": 19, "the rest": 11}, "states_at_the_fermi_level_per_eV_per_atom_of_its_element": {"Sr 4d": 0.53, "Pd 4d": 0.38, "Si 3p": 0.56}}, "structure": {"cell": {"a": 4.314, "c": 9.947}, "sites": [["Sr", "2a", 0, 0, 0], ["Pd", "4d", 0, 0.5, 0.25], ["Si", "4e", 0, 0, 0.3732]], "relaxed_in": "r²SCAN", "starting_structure": "a calculated one from the Materials Project"}, "ground_state": {"method": "r²SCAN", "program": "our DFT code", "energy_above_hull_meV_per_atom": 0, "magnetic_order": "none"}, "notes_on_the_results": {"notes": ["Within 1.5 eV of the Fermi level the density of states, per eV and atom and averaged over about 0.1 eV, is highest (0.66) at −1.20 eV. It stays above half of that from −1.38 to +0.68 eV. Within 1.5 eV of the Fermi level it is lowest (0.15) at the lower end of that range."]}, "run_times": {"this_property": ["Our DFT code, r²SCAN single point with density of states, 2 runs (5 atoms, 9×9×9 k-mesh, 17×17×17 k-mesh for the density of states): 21 to 26 s each on 4 vCPUs.", "Of these, the runs added for the analysis of the shells used 1.7 vCPU-minutes.", "Of these, the runs added for the analysis of the Fermi level used 84 vCPU-seconds."]}}